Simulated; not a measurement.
{"formula": "Ho4PdGa12", "space_group": "Im-3m", "property": "Bader charges", "method": {"name": "r²SCAN, with Bader's analysis of the density", "program": "our DFT code", "known_error": "In our tests on ten compounds of lanthanides with 4f in the core, our DFT code's charge on the lanthanide was 0.03 to 0.08 e higher than VASP's, and no other element's differed by more."}, "notes": ["Sites are numbered by element in the order of the structure's list, and are given only where an element's atoms differ by 0.05 e or more.", "A Bader charge is not an oxidation state: in a salt it's usually smaller, and in an alloy it also counts how the atoms share the space.", "Our own script averages the atoms' charges, and gives any maximum of the density on a bond between two like atoms of a non-metal or metalloid to those atoms.", "Electrons between the atoms, as in an electride, count as an atom's unless the density has a maximum there.", "The remaining notes are on the crystal's structure and ground state.", "Ho is calculated as trivalent, with its 4f electrons held in the core, so their moment and levels are left out. Its PAW file is pslibrary's, regenerated with an added f projector that was set by agreement with VASP."], "structure": {"cell": {"a": 8.531}, "sites": [["Ho", "8c", 0.25, 0.25, 0.25], ["Pd", "2a", 0, 0, 0], ["Ga", "12d", 0.25, 0, 0.5], ["Ga", "12e", 0.2974, 0, 0]], "relaxed_in": "r²SCAN", "starting_structure": "a calculated one from the Materials Project"}, "values": {"mean_charges_e": {"Ho": 1.45, "Pd": -0.86, "Ga": -0.41}, "charges_of_unlike_sites_e": {"Ga1": -0.46, "Ga2": -0.37}, "mean_basin_volumes_Å3": {"Ho": 16.3, "Pd": 20.5, "Ga": 18.7}}, "ground_state": {"method": "r²SCAN", "program": "our DFT code", "energy_above_hull_meV_per_atom": 0, "magnetic_order_without_4f_moments": "none"}, "run_times": {"this_property": ["Our DFT code, r²SCAN single point with Bader charges (17 atoms, 7×7×7 k-mesh): 34 s on 4 vCPUs (AMD EPYC)."]}}